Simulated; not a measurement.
{"formula": "Hf4Bi2SbP", "space_group": "P-3m1", "property": "orbital make-up of the electronic states", "method": {"name": "r²SCAN, with Löwdin's projections of the states", "program": "our DFT code", "known_error": "In our tests on 61 crystals, our DFT code and VASP agreed within 0.05 eV on a centre and 1 point on a share nine times in ten, but another choice of orbitals often changes a share by 10 to 60% of itself, and typically moves a centre by 0.1 eV, or by 0.3 for an early metal's d and 0.7 for a metal's p."}, "notes": ["Our DFT code projects the states on free atoms' orbitals, made orthogonal by Löwdin's method, and our own script averages over energy, so counts and shares are approximate.", "A shell's centre is the mean energy of the middle 80% of its filled states, over all its element's atoms, and its marks are the means around their 10% and 90% points. Its count includes its share of the bonds, so a formally empty shell has one too.", "Energies are from the Fermi level, and states are counted down to −17 eV. A shell may have gaps between its marks, so its centre is a mean and needn't be a level. Weight in a distant band can pull a mark far out, and the centre too.", "Densities of states are of both spins, and are converged to about 5%, except beside narrow peaks and in dips. Those at the Fermi level are averaged over about 0.1 eV, so beside a steep edge they take in its tail.", "The rest of the states lies in shells that aren't named, such as most elements' outer s, or in no orbital, as between the atoms. Most metals' empty p shells aren't projected on, so their neighbours' counts and shares take in part of that weight.", "These states are calculated without spin–orbit coupling, which would split Bi 6p, Hf 5d and Sb 5p."], "values": {"filled_shells": {"Hf 5d": {"electrons_per_atom": 3.2, "centre_eV": -2.84, "lower_mark_eV": null, "upper_mark_eV": -0.5}, "Bi 6s": {"electrons_per_atom": 1.6, "centre_eV": -11.53, "lower_mark_eV": -12.4, "upper_mark_eV": -9.6}, "Bi 6p": {"electrons_per_atom": 3.6, "centre_eV": -3.14, "lower_mark_eV": -5.3, "upper_mark_eV": -1.3}, "Sb 5s": {"electrons_per_atom": 1.4, "centre_eV": -10.76, "lower_mark_eV": -11.6, "upper_mark_eV": -8.6}, "Sb 5p": {"electrons_per_atom": 3.7, "centre_eV": -4.07, "lower_mark_eV": -5.9, "upper_mark_eV": -2.5}, "P 3p": {"electrons_per_atom": 3.7, "centre_eV": -4.5, "lower_mark_eV": -6.0, "upper_mark_eV": -2.9}}, "states_at_the_fermi_level_per_eV_per_atom": 0.26, "mean_states_per_eV_per_atom_in_ranges_from_the_fermi_level": {"−1.5 to 0 eV": 0.43, "−0.3 to 0 eV": 0.26, "0 to 0.3 eV": 0.22, "0 to 1.5 eV": 0.59}, "shares_at_the_fermi_level_percent": {"Hf 5d": 86, "Bi 6p": 6, "Sb 5p": 2, "P 3p": 1, "the rest": 5}, "states_at_the_fermi_level_per_eV_per_atom_of_its_element": {"Hf 5d": 0.44, "Bi 6s": 0.005, "Bi 6p": 0.059, "Sb 5s": 0.001, "Sb 5p": 0.036, "P 3p": 0.024}}, "structure": {"cell": {"a": 3.966, "c": 13.585}, "sites": [["Hf", "2d", "1/3", "2/3", 0.1225], ["Hf", "2d", "1/3", "2/3", 0.4093], ["Bi", "2d", "1/3", "2/3", 0.7378], ["Sb", "1a", 0, 0, 0], ["P", "1b", 0, 0, 0.5]], "relaxed_in": "r²SCAN", "starting_structure": "a calculated one from the Open Quantum Materials Database"}, "ground_state": {"method": "r²SCAN", "program": "our DFT code", "energy_above_hull_meV_per_atom": 66, "magnetic_order": "none"}, "notes_on_the_results": {"notes": ["Part of Hf 5d lies far down, among the s bands, which pull its lower mark down to −8.1 eV, so that isn't given as a value.", "Within 1.5 eV of the Fermi level the density of states, per eV and atom and averaged over about 0.1 eV, is highest (1.02) at +1.35 eV. Within 1.5 eV of the Fermi level it is lowest (0.20) at −0.10 eV."]}, "run_times": {"this_property": ["Our DFT code, r²SCAN single point with density of states (8 atoms, 300 k-points, 1,805-point k-mesh for the density of states): 34 s on 16 vCPUs (Intel Xeon)."]}}